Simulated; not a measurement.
{"formula": "BiPtTeO6", "space_group": "P-31c", "property": "electric field gradients and quadrupole couplings", "method": {"name": "r²SCAN", "program": "dft", "known_error": "In our tests on 74 crystals, 83 quadrupole couplings of various elements lay typically 10% from the measured ones, and within 25% four times in five, though small ones can be far off."}, "notes": ["The gradients are for atoms at rest. Vzz is the tensor's principal value of largest size. A coupling is the size of eQVzz/h, for the isotope's tabulated quadrupole moment Q (Stone, IAEA, INDC(NDS)-0833, 2021, and for Bi arXiv:2503.19488). The gradients are calculated with harder PAW data than usual, which can change the gradients at elements other than Bi by about a tenth.", "Spin–orbit coupling is left out, which can move the gradients at and beside Bi, Pt and Te. In our tests it moved some heavy elements' by next to nothing, and Bi's in Bi₂Se₃ by over half."], "caution": "Some of these results are doubtful; see the notes after them.", "values": {"sites": {"Bi": {"Vzz_1e21_V_per_m2": 13.1, "asymmetry": 0.0, "Vzz_axis": "along c", "isotope": "209Bi", "quadrupole_coupling_size_MHz": 134, "highest_NQR_line_MHz": 22.4}, "Pt": {"Vzz_1e21_V_per_m2": null}, "Te": {"Vzz_1e21_V_per_m2": 5.71, "asymmetry": 0.0}, "O": {"Vzz_1e21_V_per_m2": -13.4, "asymmetry": 0.32, "isotope": "17O", "quadrupole_coupling_size_MHz": 8.32, "highest_NQR_line_MHz": 2.45}}}, "structure": {"cell": {"a": 5.342, "c": 10.027}, "sites": [["Bi", "2b", 0, 0, 0], ["Pt", "2c", "1/3", "2/3", 0.25], ["Te", "2d", "2/3", "1/3", 0.25], ["O", "12i", -0.0051, 0.359, 0.1414]], "relaxed_in": "r²SCAN", "starting_structure": "a calculated one from the Alexandria database"}, "ground_state": {"method": "r²SCAN", "program": "dft", "energy_above_hull_meV_per_atom": 106, "magnetic_order": "none"}, "notes_on_the_results": {"notes": ["In 10²¹ V/m², Vzz comes out as +7.52 (asymmetry 0.00) at Pt. That isn't given as a value, since it's what is left of large parts that cancel, on which our codes have disagreed.", "By Löwdin's projections, Bi's p orbital along the axis of Vzz holds 0.50 electrons, and the two across it 0.53 each on average. These counts move charge from anions to cations, so they compare only between sites with like neighbours, and to about 0.03 electron. In our tests an imbalance of under 0.2 electron followed the gradient poorly.", "At Te and O, a coarser mesh of k-points may change the gradient by up to a quarter, or by 0.04 × 10²¹ V/m² where it is small.", "The remaining notes are on the crystal's structure and ground state.", "Spin–orbit coupling takes the ground state's density of states at the Fermi level from 0.20 to 0.28 per eV per atom."]}, "run_times": {"this_property": ["r²SCAN single point with electric field gradients, 2 runs (18 atoms, 800 eV cutoff): 18 s (405 k-points) and 27 s (1,008 k-points) on 16 vCPUs (AMD EPYC).", "r²SCAN single point (18 atoms, 405 k-points): 12 s on 16 vCPUs (AMD EPYC).", "Together these used 15 vCPU-minutes."]}}